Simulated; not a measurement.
{"material": "amorphous Zn₇₁Ga₁₉Sn₁₀ oxide", "family": "amorphous oxide semiconductors", "design": {"base": "Zn", "second": "Sn", "second_percent": 10, "third": "Ga", "third_percent": 19, "fourth": null, "fourth_percent": 0}, "nominal_atomic_percent": {"Ga": 8.66, "O": 54.44, "Sn": 4.56, "Zn": 32.35}, "method": "One cell of this glass, which learned potentials quenched from the melt and DFT then relaxed. One cell's values scatter about the glass's. Springs kept the hot anions from pairing. So fast a quench leaves more disorder than a real glass has, and the composition may really crystallise or unmix. VASP then calculated the cells in r²SCAN+rVV10 at one k-point, without spin. A cell counts as relaxed if no force is over 0.15 eV/Å. A learned potential proposes how the ions follow a strain or a field, and directions in which it slides are pinned. That can leave one cell's modulus a fifth too high. The moduli are Voigt's averages, an upper bound. Neighbours are counted within 1.32 times the cation's usual distance to its three nearest anions, and their means are over the cations. The mean bond length averages each kind of bond's median. The formation energy is from the elements' crystals and molecules, whose runs had their own cutoff and k-meshes, with no correction. The electrons' responses are plain r²SCAN's. ε∞ is from our DFT code, by perturbation theory on a 3×3×3 mesh, with the cells as VASP had relaxed them. The ions' part of κ is VASP's, with Born charges from a finite field at one k-point. The spectrum is VASP's, of independent electrons on a 3×3×3 mesh, with the empty bands raised by HSE06's shift. Tauc's line is fitted where α is 30,000 to 200,000 per cm, and no gap is given where it ends well below the cells' lowest transitions. The index is at 633 nm, from our DFT code's ε∞, with that spectrum's dispersion.", "check_against_measurements": {"summary": "Against measurements on dense films and bulk glasses of oxides and oxynitrides, this method's mean error, and its root-mean-square error in a change, were: density 1% low and 5% (45 cases); Young's modulus 18% low and 21% (29 cases); index 1% high and 3% (34 cases); dielectric constant κ 3% low and 37% (76 cases); Tauc gap 13% low and 23% (31 cases, and 1 with no value). Over amorphous materials of all sorts, they were 1% high and 2% for 50 bond lengths, and 1% high and 13% for 53 coordination numbers. No formation energy or thermal conductivity was compared. Those cases had ε∞ from VASP's finite field at one k-point, so the index and κ with our DFT code's ε∞ haven't been compared with measurements.", "properties": {"density": {"bar": "met", "least_change_taken_as_resolved": "12%"}, "Young's modulus": {"bar": "missed, with an error in a change of 21% (23% among films), against a bar of 11% and 64% for predicting no change", "least_change_taken_as_resolved": "26%"}, "refractive index": {"bar": "missed, with an error in a change of 4.1% among films, against a bar of 3.5% and 19% for predicting no change", "least_change_taken_as_resolved": "7%"}, "dielectric constant κ": {"bar": "missed, with an error in a change of 37% (45% among films), against a bar of 15% and 90% for predicting no change", "least_change_taken_as_resolved": "57%"}, "mean bond length": {"bar": "missed, with an error in a change of 2.7% among films, against a bar of 2% and 22% for predicting no change", "least_change_taken_as_resolved": "4%"}, "mean coordination number": {"bar": "missed, with an error in a change of 13% (15% among films), against a bar of 10% and 69% for predicting no change", "least_change_taken_as_resolved": "17%"}}}, "atoms_in_the_cell": {"Ga": 10, "O": 56, "Sn": 4, "Zn": 33}, "density_g_per_cm3": 5.474, "youngs_modulus_gpa": 96.517, "mean_coordination": 4.277, "mean_bond_length_angstrom": 1.972, "formation_energy_ev_per_atom": -1.666, "static_dielectric_constant": 12.527, "refractive_index": 2.066, "bulk_modulus_gpa": 101.947, "shear_modulus_gpa": 35.955, "electronic_dielectric_constant": 4.032, "hse06_gap_between_levels_at_gamma_ev": 2.402, "failures": [], "structure_from_the_learned_potential": {"cubic_cell_side_angstrom": 10.911, "positions_angstrom": {"Ga": [[4.401, 0.547, 6.001], [1.574, 10.836, 10.233], [2.5, 9.612, 1.844], [7.426, 0.424, 9.061], [7.659, 7.214, 4.396], [8.111, 4.008, 4.715], [3.62, 9.501, 8.272], [3.781, 4.232, 0.045], [8.037, 3.098, 7.717], [4.833, 6.612, 5.385]], "O": [[6.891, 2.694, 4.437], [0.135, 6.834, 9.456], [3.042, 6.932, 5.158], [9.075, 3.237, 6.126], [8.507, 0.104, 4.998], [8.746, 1.298, 10.099], [9.587, 3.732, 8.65], [2.01, 4.508, 10.416], [2.518, 0.414, 5.857], [4.241, 10.433, 1.88], [7.177, 6.469, 2.54], [5.418, 0.219, 4.526], [5.515, 6.952, 7.105], [4.246, 2.382, 6.249], [7.554, 9.64, 8.371], [3.316, 10.78, 9.528], [2.935, 9.023, 3.605], [0.665, 9.321, 9.883], [3.887, 5.009, 1.806], [8.832, 8.599, 0.303], [6.119, 8.437, 0.096], [0.309, 1.666, 4.491], [4.922, 5.639, 10.235], [1.164, 2.873, 7.169], [0.545, 8.758, 1.901], [5.118, 5.098, 4.429], [8.781, 1.523, 2.336], [1.698, 0.199, 1.134], [0.21, 9.104, 5.349], [6.933, 9.84, 2.588], [5.9, 7.973, 4.6], [3.645, 2.426, 0.76], [8.169, 8.181, 6.182], [2.068, 9.077, 7.298], [3.505, 7.886, 9.147], [3.259, 4.925, 7.475], [4.107, 3.1, 9.294], [4.915, 10.06, 7.113], [7.701, 5.64, 5.438], [9.366, 4.291, 3.383], [9.457, 7.304, 3.893], [3.38, 2.475, 3.718], [6.641, 4.267, 7.998], [1.091, 1.661, 9.787], [6.221, 0.769, 10.454], [0.072, 5.913, 6.107], [10.171, 0.415, 7.378], [1.633, 4.21, 4.749], [7.941, 6.379, 9.115], [0.842, 3.322, 1.917], [9.97, 5.921, 0.659], [7.549, 3.997, 0.506], [6.171, 1.591, 2.062], [7.276, 1.476, 7.609], [2.972, 7.946, 1.117], [1.22, 5.904, 2.676]], "Sn": [[7.226, 0.755, 3.627], [7.632, 2.003, 0.741], [10.68, 7.96, 0.24], [2.022, 2.33, 5.342]], "Zn": [[4.184, 1.406, 2.326], [5.485, 5.562, 2.568], [1.682, 2.172, 0.718], [5.843, 10.229, 0.863], [4.346, 1.4, 10.125], [8.579, 5.211, 1.808], [10.317, 1.75, 8.918], [10.388, 2.473, 2.933], [7.316, 6.088, 7.281], [5.023, 3.183, 4.588], [4.424, 7.516, 0.021], [1.498, 7.871, 8.729], [9.661, 5.472, 9.605], [0.813, 5.05, 0.916], [6.338, 8.776, 6.764], [4.211, 6.232, 8.445], [2.623, 7.122, 2.858], [7.633, 8.216, 9.714], [10.021, 7.553, 5.936], [2.091, 5.521, 6.089], [10.832, 5.515, 4.037], [6.728, 5.001, 9.932], [4.987, 9.465, 3.535], [8.695, 10.081, 6.719], [7.488, 8.222, 1.632], [4.83, 3.605, 7.604], [9.758, 1.418, 5.671], [2.457, 4.158, 2.933], [10.584, 8.848, 3.527], [2.185, 8.695, 5.335], [0.864, 10.539, 6.692], [2.175, 3.455, 8.738], [10.663, 4.187, 6.934]]}}, "structure_relaxed_by_dft": {"cubic_cell_side_angstrom": 10.863, "positions_angstrom": {"Ga": [[4.4, 0.547, 5.997], [1.556, 10.802, 10.181], [2.447, 9.564, 1.842], [7.394, 0.412, 9.009], [7.626, 7.189, 4.371], [8.061, 3.983, 4.687], [3.62, 9.446, 8.259], [3.769, 4.221, 0.045], [7.994, 3.075, 7.664], [4.811, 6.57, 5.365]], "O": [[6.856, 2.649, 4.444], [0.129, 6.792, 9.406], [3.02, 6.906, 5.072], [9.047, 3.207, 6.085], [8.495, 0.06, 4.955], [8.713, 1.292, 10.05], [9.543, 3.71, 8.609], [2.003, 4.53, 10.349], [2.514, 0.393, 5.862], [4.207, 10.374, 1.832], [7.145, 6.439, 2.523], [5.396, 0.206, 4.509], [5.488, 6.927, 7.083], [4.198, 2.385, 6.214], [7.541, 9.58, 8.328], [3.302, 10.742, 9.494], [2.914, 9.044, 3.612], [0.669, 9.272, 9.825], [3.855, 4.997, 1.81], [8.802, 8.609, 0.299], [6.095, 8.374, 0.091], [0.335, 1.605, 4.451], [4.92, 5.615, 10.209], [1.15, 2.834, 7.135], [0.53, 8.752, 1.901], [5.108, 5.058, 4.4], [8.753, 1.487, 2.318], [1.656, 0.217, 1.138], [0.192, 9.096, 5.354], [6.895, 9.794, 2.569], [5.861, 7.943, 4.573], [3.635, 2.425, 0.755], [8.129, 8.124, 6.162], [2.076, 9.012, 7.27], [3.49, 7.838, 9.142], [3.236, 4.924, 7.425], [4.095, 3.103, 9.239], [4.926, 10.031, 7.123], [7.668, 5.616, 5.412], [9.32, 4.259, 3.362], [9.422, 7.295, 3.86], [3.343, 2.446, 3.684], [6.61, 4.256, 7.953], [1.103, 1.687, 9.735], [6.193, 0.764, 10.405], [0.069, 5.894, 6.094], [10.115, 0.416, 7.361], [1.602, 4.179, 4.727], [7.927, 6.342, 9.078], [0.809, 3.331, 1.891], [9.917, 5.919, 0.666], [7.523, 3.974, 0.505], [6.137, 1.612, 2.066], [7.208, 1.458, 7.547], [2.95, 7.879, 1.16], [1.206, 5.902, 2.67]], "Sn": [[7.195, 0.734, 3.611], [7.599, 1.986, 0.74], [10.633, 7.933, 0.24], [2.022, 2.306, 5.323]], "Zn": [[4.154, 1.378, 2.307], [5.463, 5.544, 2.541], [1.676, 2.17, 0.729], [5.806, 10.158, 0.83], [4.33, 1.405, 10.072], [8.542, 5.182, 1.798], [10.276, 1.761, 8.884], [10.346, 2.447, 2.921], [7.312, 6.075, 7.251], [4.991, 3.151, 4.531], [4.397, 7.46, 0.061], [1.503, 7.796, 8.684], [9.636, 5.422, 9.574], [0.826, 5.066, 0.908], [6.312, 8.742, 6.735], [4.203, 6.196, 8.429], [2.644, 7.081, 2.927], [7.608, 8.164, 9.67], [9.988, 7.528, 5.915], [2.07, 5.513, 6.041], [10.759, 5.508, 4.007], [6.713, 4.974, 9.886], [4.945, 9.415, 3.502], [8.677, 10.014, 6.686], [7.474, 8.181, 1.623], [4.81, 3.61, 7.546], [9.728, 1.392, 5.629], [2.426, 4.148, 2.921], [10.514, 8.875, 3.526], [2.181, 8.702, 5.324], [0.871, 10.504, 6.708], [2.155, 3.432, 8.695], [10.619, 4.165, 6.892]]}}, "run_times": ["r²SCAN response to a field in our DFT code, 4 runs (99 to 103 atoms): 27 to 35 s each on one H100."]}